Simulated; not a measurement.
{"material": "amorphous Al₀.₈Si₀.₂O₀.₆₄N₀.₆₄ on InGaAs₂", "family": "amorphous insulators on silicon, germanium and other cubic channels", "design": {"channel": "InGaAs2", "host": "Al", "guest": "Si", "share": 0.2, "nitrogen": 0.5}, "what": "one cell of amorphous Al₀.₈Si₀.₂O₀.₆₄N₀.₆₄", "formula": "Al48N38O39Si12", "method": "Quenched from the melt with the learned potential PET-MAD, which also gave the vibrations, and relaxed with its cell in r²SCAN (our DFT code). The gap with vibrations is from one snapshot, so its difference from the gap at rest is noisy. A gap is at Γ. It passes over one filled level for every 20 anions, and up to as many empty ones that are spread over fewer than ten atoms. Our DFT code is version 0.2.0, and VASP is version 6.6.1, in our patched build r10. PET-MAD gives forces in two ways, as the gradient of its energy and by a quicker direct prediction, which needn't agree with it. This cell was quenched with the gradient, and the glasses in the method's own check against measurements with the direct forces. The optical permittivity is from r²SCAN in VASP.", "check_against_measurements": {"summary": "This method failed its check, against internal photoemission from one group on 12 channels and photoemission from seven groups on silicon. Between channels, a change in the insulator's conduction edge over the channel's valence edge was 0.68 eV off (root mean square), where 0.5 was allowed and predicting no change gives 0.70. A change of insulator was 0.69 eV off for electrons, against 0.64, and 0.87 for holes, against 0.92. Without silica, both were about twice as far off as predicting no change. Against internal photoemission, the conduction edges of insulators other than silica lay 0.5 eV too low on silicon, on average, and 0.5 eV too high on germanium. Barriers for holes were 0.7 eV too high on average, and Al₂O₃'s and HfO₂'s on silicon 0.9 to 2.3 eV too high. Nine of the alloy channels weren't compared, SiGe among them. The channel's gap, which the barrier for electrons subtracts, is unchecked, as are the density, the permittivity and the bonds.", "properties": {}}, "caveats": ["By our own rule, a cell is partly crystallised if its cations' strongest Bragg peak is over half a perfect crystal's. Glassy ones have 0.15 to 0.4 of it, and some lie between.", "The hybrid's gaps of these glasses can miss those of real films by about 2 eV either way. Silica's is 9.9 eV against a measured 8.9 (Afanas'ev and Stesmans, 2000)."], "quench_ps": 13.8, "partly_crystallised": false, "density_g_cm3": 2.863, "optical_permittivity_zz": 3.308, "gap_ev": {"r2scan": 3.501, "hse06": 4.359, "dielectric_dependent_pbe0": 5.549, "dielectric_dependent_pbe0_with_vibrations": 5.356}, "cations": {"Al": {"anions_around": 4.167, "median_bond_angstrom": 1.848}, "Si": {"anions_around": 4.0, "median_bond_angstrom": 1.704}}, "largest_force_left_ev_angstrom": 0.038, "structure_from_learned_potential": {"lattice_angstrom": [[11.74, 0.0, 0.0], [0.0, 11.74, 0.0], [0.0, 0.0, 11.74]], "sites_fractional": [["N", 0.9906, 0.1998, 0.3579], ["Al", 0.131, 0.1442, 0.8217], ["O", 0.7593, 0.1884, 0.4437], ["N", 0.5824, 0.1255, 0.5964], ["Al", 0.3013, 0.3604, 0.9545], ["N", 0.1595, 0.4344, 0.9766], ["Al", 0.0524, 0.6734, 0.8898], ["Al", 0.4031, 0.6047, 0.1604], ["Si", 0.1082, 0.3485, 0.8713], ["O", 0.5533, 0.8283, 0.0448], ["Al", 0.4624, 0.3922, 0.3278], ["N", 0.0064, 0.613, 0.0408], ["N", 0.0298, 0.875, 0.7075], ["N", 0.1981, 0.8299, 0.0695], ["Si", 0.8818, 0.2599, 0.4273], ["N", 0.8229, 0.5151, 0.6536], ["Al", 0.6253, 0.706, 0.0136], ["Si", 0.6465, 0.0593, 0.1874], ["Al", 0.2572, 0.9608, 0.4923], ["O", 0.7543, 0.8947, 0.9226], ["Al", 0.8451, 0.5796, 0.5054], ["N", 0.5718, 0.0174, 0.3025], ["Al", 0.0471, 0.9264, 0.8591], ["O", 0.3727, 0.8364, 0.864], ["Si", 0.6042, 0.5197, 0.5097], ["N", 0.8163, 0.2963, 0.7425], ["O", 0.3428, 0.6378, 0.021], ["O", 0.166, 0.5366, 0.3985], ["Al", 0.6403, 0.4692, 0.1311], ["O", 0.9961, 0.8062, 0.9387], ["N", 0.648, 0.359, 0.0079], ["N", 0.429, 0.4315, 0.9035], ["Al", 0.0051, 0.0029, 0.6164], ["Si", 0.4618, 0.1065, 0.3488], ["O", 0.5601, 0.955, 0.8209], ["Al", 0.8803, 0.4615, 0.2549], ["O", 0.5871, 0.1098, 0.066], ["Al", 0.5644, 0.271, 0.5479], ["Al", 0.7215, 0.0442, 0.565], ["O", 0.1869, 0.3002, 0.2268], ["Al", 0.4611, 0.5703, 0.9546], ["Al", 0.2354, 0.4345, 0.2932], ["N", 0.7001, 0.5975, 0.4335], ["Al", 0.2268, 0.8131, 0.2251], ["Al", 0.9624, 0.2845, 0.6747], ["Al", 0.2155, 0.5958, 0.5289], ["N", 0.7818, 0.5444, 0.1642], ["O", 0.113, 0.009, 0.4947], ["O", 0.1574, 0.534, 0.1931], ["N", 0.8577, 0.7308, 0.5532], ["N", 0.4769, 0.4757, 0.4606], ["Al", 0.2413, 0.9858, 0.0199], ["O", 0.9312, 0.3243, 0.5374], ["O", 0.5936, 0.6145, 0.6196], ["N", 0.0027, 0.1334, 0.7122], ["Al", 0.6996, 0.9006, 0.7907], ["N", 0.545, 0.5863, 0.095], ["Al", 0.3183, 0.9631, 0.7865], ["Al", 0.7777, 0.3564, 0.8967], ["Al", 0.0485, 0.7604, 0.0986], ["Al", 0.274, 0.1883, 0.1698], ["Al", 0.6169, 0.8797, 0.3772], ["N", 0.675, 0.8895, 0.5237], ["Al", 0.8723, 0.885, 0.9967], ["O", 0.4006, 0.1666, 0.2431], ["O", 0.3728, 0.472, 0.2285], ["O", 0.7718, 0.6817, 0.9906], ["N", 0.9855, 0.4019, 0.1627], ["O", 0.9671, 0.6435, 0.7734], ["O", 0.3476, 0.251, 0.0478], ["O", 0.0935, 0.744, 0.2498], ["N", 0.7648, 0.8126, 0.3253], ["Al", 0.0382, 0.0358, 0.1395], ["Al", 0.564, 0.0917, 0.7535], ["O", 0.9771, 0.9749, 0.2673], ["N", 0.889, 0.999, 0.5047], ["N", 0.1867, 0.0638, 0.1442], ["Si", 0.9441, 0.1605, 0.9928], ["O", 0.3268, 0.6861, 0.4892], ["Al", 0.6453, 0.6074, 0.7648], ["O", 0.7549, 0.9836, 0.1534], ["O", 0.1146, 0.6904, 0.5938], ["N", 0.2331, 0.2781, 0.8229], ["N", 0.5159, 0.2225, 0.8537], ["N", 0.6487, 0.4391, 0.7932], ["O", 0.5602, 0.6522, 0.8795], ["O", 0.2741, 0.863, 0.3676], ["N", 0.3868, 0.019, 0.9848], ["O", 0.8162, 0.3543, 0.3392], ["O", 0.9671, 0.1713, 0.1315], ["Al", 0.6958, 0.2178, 0.0526], ["N", 0.7444, 0.0381, 0.7245], ["Al", 0.7771, 0.6523, 0.3062], ["N", 0.3841, 0.0869, 0.7245], ["Al", 0.6811, 0.2753, 0.3307], ["Al", 0.9973, 0.0515, 0.3989], ["Si", 0.8527, 0.5762, 0.0303], ["O", 0.5354, 0.2374, 0.3927], ["N", 0.9693, 0.0134, 0.9868], ["O", 0.3185, 0.3556, 0.3999], ["Al", 0.0693, 0.6065, 0.308], ["O", 0.3408, 0.7084, 0.2524], ["N", 0.0419, 0.2317, 0.9199], ["O", 0.0343, 0.3999, 0.7583], ["O", 0.9118, 0.8197, 0.127], ["N", 0.8107, 0.1967, 0.9484], ["Si", 0.3717, 0.7565, 0.3846], ["Al", 0.4538, 0.1521, 0.9926], ["N", 0.9209, 0.5804, 0.3551], ["Al", 0.1749, 0.7911, 0.6962], ["O", 0.698, 0.7565, 0.7358], ["Al", 0.8478, 0.8999, 0.2323], ["O", 0.5991, 0.389, 0.2558], ["Al", 0.9723, 0.7368, 0.6535], ["Al", 0.8251, 0.8597, 0.4717], ["Al", 0.4842, 0.9078, 0.9443], ["N", 0.4137, 0.2881, 0.6053], ["N", 0.1858, 0.7134, 0.8307], ["N", 0.1822, 0.0019, 0.8641], ["Al", 0.9163, 0.5049, 0.7773], ["Al", 0.3727, 0.2421, 0.7552], ["Si", 0.0768, 0.4852, 0.0867], ["N", 0.8671, 0.4774, 0.9243], ["Al", 0.036, 0.2695, 0.2258], ["N", 0.6604, 0.3887, 0.5541], ["Al", 0.2764, 0.7518, 0.9459], ["Si", 0.5553, 0.3636, 0.8846], ["Si", 0.3654, 0.4031, 0.5274], ["O", 0.2693, 0.8958, 0.6388], ["Al", 0.4235, 0.1182, 0.5813], ["Al", 0.6898, 0.74, 0.5842], ["O", 0.5016, 0.788, 0.3823], ["Si", 0.7359, 0.4004, 0.6757], ["Al", 0.8326, 0.1439, 0.7878], ["O", 0.7075, 0.1903, 0.2057], ["O", 0.2741, 0.4784, 0.5958], ["N", 0.375, 0.0561, 0.4518]]}, "structure_after_r2scan": {"lattice_angstrom": [[11.783, 0.13, 0.242], [0.13, 11.758, 0.061], [0.242, 0.061, 11.678]], "sites_fractional": [["N", 0.9912, 0.1953, 0.355], ["Al", 0.1314, 0.1445, 0.8195], ["O", 0.7596, 0.1852, 0.4429], ["N", 0.5838, 0.1255, 0.5949], ["Al", 0.2997, 0.3602, 0.9517], ["N", 0.158, 0.4354, 0.971], ["Al", 0.053, 0.6748, 0.8879], ["Al", 0.3997, 0.6035, 0.1597], ["Si", 0.1084, 0.3489, 0.8685], ["O", 0.5555, 0.8285, 0.0427], ["Al", 0.4634, 0.395, 0.3302], ["N", 0.005, 0.6124, 0.0401], ["N", 0.0294, 0.8761, 0.7091], ["N", 0.1961, 0.8338, 0.0697], ["Si", 0.8811, 0.2569, 0.4252], ["N", 0.8217, 0.5167, 0.6557], ["Al", 0.6226, 0.7027, 0.0129], ["Si", 0.6479, 0.0566, 0.1843], ["Al", 0.2572, 0.9644, 0.4893], ["O", 0.7718, 0.8936, 0.91], ["Al", 0.8461, 0.5821, 0.5066], ["N", 0.5743, 0.0175, 0.3033], ["Al", 0.05, 0.9275, 0.8608], ["O", 0.3729, 0.8423, 0.8648], ["Si", 0.6023, 0.5203, 0.515], ["N", 0.8175, 0.2963, 0.7421], ["O", 0.3414, 0.6402, 0.0215], ["O", 0.1638, 0.5356, 0.399], ["Al", 0.6404, 0.4694, 0.1311], ["O", 0.0, 0.8079, 0.9418], ["N", 0.6455, 0.3584, 0.0084], ["N", 0.4286, 0.4326, 0.905], ["Al", 0.0028, 0.0029, 0.6168], ["Si", 0.4632, 0.1089, 0.3492], ["O", 0.5648, 0.9548, 0.8255], ["Al", 0.8797, 0.4603, 0.2549], ["O", 0.5888, 0.1095, 0.0653], ["Al", 0.5653, 0.2716, 0.5485], ["Al", 0.7236, 0.0464, 0.5631], ["O", 0.1888, 0.3001, 0.2317], ["Al", 0.4608, 0.5698, 0.9546], ["Al", 0.2355, 0.4314, 0.2956], ["N", 0.699, 0.6046, 0.4421], ["Al", 0.2236, 0.8136, 0.2243], ["Al", 0.9638, 0.2839, 0.6725], ["Al", 0.2144, 0.5963, 0.5261], ["N", 0.7799, 0.5436, 0.1664], ["O", 0.1117, 0.008, 0.4922], ["O", 0.1573, 0.5313, 0.1909], ["N", 0.8606, 0.7315, 0.5536], ["N", 0.4786, 0.4748, 0.4644], ["Al", 0.2405, 0.9893, 0.0212], ["O", 0.9279, 0.3203, 0.5347], ["O", 0.5876, 0.613, 0.6262], ["N", 0.0028, 0.1325, 0.7129], ["Al", 0.7034, 0.8992, 0.7877], ["N", 0.5426, 0.5846, 0.0942], ["Al", 0.3163, 0.9586, 0.7762], ["Al", 0.7766, 0.3584, 0.8956], ["Al", 0.0484, 0.761, 0.0975], ["Al", 0.2757, 0.1862, 0.1715], ["Al", 0.6163, 0.8806, 0.382], ["N", 0.6734, 0.8903, 0.5272], ["Al", 0.8723, 0.8905, 0.0021], ["O", 0.4012, 0.1664, 0.2435], ["O", 0.3728, 0.4724, 0.231], ["O", 0.7693, 0.6794, 0.9905], ["N", 0.9884, 0.4007, 0.1623], ["O", 0.9688, 0.6441, 0.7742], ["O", 0.3463, 0.252, 0.0471], ["O", 0.0927, 0.7422, 0.2506], ["N", 0.7637, 0.813, 0.3289], ["Al", 0.0343, 0.0393, 0.1395], ["Al", 0.5688, 0.0897, 0.7529], ["O", 0.9724, 0.9732, 0.2664], ["N", 0.8883, 0.9968, 0.5069], ["N", 0.1805, 0.0707, 0.1456], ["Si", 0.9425, 0.1624, 0.992], ["O", 0.3246, 0.6858, 0.4836], ["Al", 0.6479, 0.606, 0.7651], ["O", 0.7572, 0.9791, 0.146], ["O", 0.1144, 0.6933, 0.5924], ["N", 0.2346, 0.277, 0.8215], ["N", 0.5162, 0.2219, 0.854], ["N", 0.6505, 0.4386, 0.7962], ["O", 0.5604, 0.6522, 0.8804], ["O", 0.2727, 0.8673, 0.3641], ["N", 0.3883, 0.0187, 0.0032], ["O", 0.8149, 0.351, 0.3375], ["O", 0.9606, 0.1748, 0.131], ["Al", 0.6936, 0.2175, 0.0513], ["N", 0.7428, 0.0422, 0.7231], ["Al", 0.776, 0.6533, 0.3076], ["N", 0.3896, 0.0831, 0.7283], ["Al", 0.6825, 0.2718, 0.3284], ["Al", 0.997, 0.0476, 0.3973], ["Si", 0.8523, 0.5758, 0.0301], ["O", 0.5361, 0.2364, 0.3916], ["N", 0.9712, 0.0154, 0.9892], ["O", 0.3213, 0.3574, 0.404], ["Al", 0.068, 0.6042, 0.3076], ["O", 0.3414, 0.7118, 0.2499], ["N", 0.0418, 0.2333, 0.919], ["O", 0.0343, 0.3981, 0.754], ["O", 0.91, 0.8162, 0.1289], ["N", 0.8105, 0.1962, 0.9465], ["Si", 0.3711, 0.7602, 0.3801], ["Al", 0.4545, 0.1501, 0.9951], ["N", 0.9184, 0.5779, 0.3532], ["Al", 0.1736, 0.7907, 0.6926], ["O", 0.6976, 0.7541, 0.7342], ["Al", 0.8467, 0.8991, 0.2337], ["O", 0.6014, 0.389, 0.2572], ["Al", 0.9711, 0.7404, 0.6541], ["Al", 0.8248, 0.8595, 0.4735], ["Al", 0.4813, 0.9084, 0.9467], ["N", 0.4138, 0.287, 0.6074], ["N", 0.1885, 0.7164, 0.8291], ["N", 0.1846, 0.0028, 0.8638], ["Al", 0.9171, 0.5072, 0.7765], ["Al", 0.3757, 0.2375, 0.7572], ["Si", 0.0775, 0.4857, 0.0859], ["N", 0.8674, 0.4757, 0.925], ["Al", 0.0397, 0.2662, 0.222], ["N", 0.6609, 0.3885, 0.5574], ["Al", 0.2757, 0.7543, 0.944], ["Si", 0.5543, 0.3622, 0.8859], ["Si", 0.3651, 0.403, 0.5314], ["O", 0.2689, 0.8964, 0.6354], ["Al", 0.4281, 0.1159, 0.5827], ["Al", 0.6865, 0.7369, 0.5824], ["O", 0.4996, 0.793, 0.3802], ["Si", 0.7377, 0.4, 0.6755], ["Al", 0.8315, 0.1433, 0.7868], ["O", 0.7077, 0.1863, 0.203], ["O", 0.2703, 0.4799, 0.5979], ["N", 0.3764, 0.0576, 0.4551]]}, "run_times": ["r²SCAN and HSE06 on the channel's crystal in our DFT code (8 atoms): 279 s on 16 vCPUs (AMD EPYC).", "melt and quench of the insulator on the channel with PET-MAD, 10 runs (280 atoms): 693 to 2,501 s each on 16 vCPUs (AMD EPYC, Intel Xeon).", "r²SCAN relaxation of the stack in our DFT code, 10 runs (280 atoms): 294 to 865 s each on 16 vCPUs (AMD EPYC, Intel Xeon).", "melt, quench and vibrations of the glass with PET-MAD, on its energy's gradient, 6 runs (137 atoms): 5,158 to 5,510 s each on 4 vCPUs (AMD EPYC).", "r²SCAN relaxation of the glass in our DFT code, 6 runs (137 atoms): 93 to 279 s each on 16 vCPUs (AMD EPYC, Intel Xeon).", "levels of the glass in our DFT code, once with HSE06 and twice with dielectric-dependent PBE0, 6 runs (137 atoms): 135 to 282 s each on 16 vCPUs (AMD EPYC, Intel Xeon)."]}